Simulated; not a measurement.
{"formula": "Sc4BBr2Cl3", "space_group": "C2/m", "property": "Bader charges", "method": {"name": "r²SCAN, with Bader's analysis of the density", "program": "our DFT code", "known_error": "In our tests on over 100 crystals, our DFT code's and VASP's mean charges of an element differed by 0.01 e in the median, and by about 0.3 e at most, in perchlorates, where our DFT code's match a calculation with all the electrons."}, "notes": ["Sites are numbered by element in the order of the structure's list, and are given only where an element's atoms differ by 0.05 e or more.", "A Bader charge is not an oxidation state: in a salt it's usually smaller, and in an alloy it also counts how the atoms share the space.", "Our own script averages the atoms' charges, and gives any maximum of the density on a bond between two like atoms of a non-metal or metalloid to those atoms.", "Electrons between the atoms, as in an electride, count as an atom's unless the density has a maximum there."], "values": {"mean_charges_e": {"Sc": 1.61, "B": -2.48, "Br": -0.77, "Cl": -0.8}, "charges_of_unlike_sites_e": {"Cl1": -0.84, "Cl2": -0.78}, "mean_basin_volumes_Å3": {"Sc": 11.4, "B": 22.1, "Br": 31.9, "Cl": 28.9}}, "structure": {"cell": {"a": 16.758, "b": 3.604, "c": 7.393, "beta": 102.26}, "sites": [["Sc", "4i", 0.1395, 0, 0.0759], ["Sc", "4i", 0.5003, 0, 0.2129], ["B", "2a", 0, 0, 0], ["Br", "4i", 0.3282, 0, 0.1778], ["Cl", "2c", 0, 0, 0.5], ["Cl", "4i", 0.3409, 0, 0.6729]], "relaxed_in": "r²SCAN", "starting_structure": "a calculated one from the Open Quantum Materials Database"}, "ground_state": {"method": "r²SCAN", "program": "our DFT code", "energy_above_hull_meV_per_atom": 5, "magnetic_order": "none"}, "run_times": {"this_property": ["Our DFT code, r²SCAN single point with Bader charges (10 atoms, 450 k-points): 14 s on 16 vCPUs (Intel Xeon)."]}}